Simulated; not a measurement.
{"material": "amorphous Mg₀.₉Sm₀.₁O₁.₀₅ on Si₃Ge", "family": "amorphous insulators on silicon, germanium and other cubic channels", "design": {"channel": "Si3Ge", "host": "Mg", "guest": "Sm", "share": 0.1, "nitrogen": 0}, "what": "one cell of amorphous Mg₀.₉Sm₀.₁O₁.₀₅", "formula": "Mg55Sm6O64", "method": "Quenched from the melt with the learned potential PET-MAD, which also gave the vibrations, and relaxed with its cell in r²SCAN (our DFT code). The gap with vibrations is from one snapshot, so its difference from the gap at rest is noisy. A gap is at Γ. It passes over one filled level for every 20 anions, and up to as many empty ones that are spread over fewer than ten atoms. The optical permittivity is from r²SCAN in VASP.", "check_against_measurements": {"summary": "This method failed its check, against internal photoemission from one group on 12 channels and photoemission from seven groups on silicon. Between channels, a change in the insulator's conduction edge over the channel's valence edge was 0.68 eV off (root mean square), where 0.5 was allowed and predicting no change gives 0.70. A change of insulator was 0.69 eV off for electrons, against 0.64, and 0.87 for holes, against 0.92. Without silica, both were about twice as far off as predicting no change. Against internal photoemission, the conduction edges of insulators other than silica lay 0.5 eV too low on silicon, on average, and 0.5 eV too high on germanium. Barriers for holes were 0.7 eV too high on average, and Al₂O₃'s and HfO₂'s on silicon 0.9 to 2.3 eV too high. Nine of the alloy channels weren't compared, SiGe among them. The channel's gap, which the barrier for electrons subtracts, is unchecked, as are the density, the permittivity and the bonds.", "properties": {}}, "known_limit": "Where our DFT code holds a lanthanide's 4f shell in the core, it uses pslibrary's PAW files with an added f projector. That projector was set by agreement with VASP, so a repeat in VASP isn't wholly independent.", "caveats": ["The learned potential treated Sm as Y. DFT has Sm with its 4f shell in the core, so the edges leave out any 4f levels.", "By our own rule, a cell is partly crystallised if its cations' strongest Bragg peak is over half a perfect crystal's. Glassy ones have 0.15 to 0.4 of it, and some lie between.", "The hybrid's gaps of these glasses can miss those of real films by about 2 eV either way. Silica's is 9.9 eV against a measured 8.9 (Afanas'ev and Stesmans, 2000)."], "quench_ps": 14.4, "partly_crystallised": false, "density_g_cm3": 3.646, "optical_permittivity_zz": 3.07, "gap_ev": {"r2scan": 3.529, "hse06": 4.453, "dielectric_dependent_pbe0": 5.886, "dielectric_dependent_pbe0_with_vibrations": 5.684}, "cations": {"Mg": {"anions_around": 4.618, "median_bond_angstrom": 2.03}, "Sm": {"anions_around": 6.167, "median_bond_angstrom": 2.349}}, "largest_force_left_ev_angstrom": 0.013, "structure_from_learned_potential": {"lattice_angstrom": [[11.389, 0.0, 0.0], [0.0, 11.389, 0.0], [0.0, 0.0, 11.389]], "sites_fractional": [["O", 0.2814, 0.9468, 0.3115], ["O", 0.8706, 0.824, 0.5886], ["O", 0.8506, 0.6802, 0.4007], ["Sm", 0.4059, 0.9203, 0.1608], ["Mg", 0.2016, 0.3457, 0.849], ["Mg", 0.0806, 0.5506, 0.0725], ["Mg", 0.3507, 0.0208, 0.4541], ["Mg", 0.6119, 0.3965, 0.2242], ["O", 0.4809, 0.3384, 0.3302], ["O", 0.4009, 0.6363, 0.659], ["Mg", 0.0144, 0.5512, 0.8301], ["Mg", 0.8767, 0.4309, 0.1437], ["Mg", 0.1521, 0.845, 0.3726], ["O", 0.0279, 0.0863, 0.9041], ["O", 0.3593, 0.5732, 0.362], ["O", 0.0118, 0.8656, 0.0006], ["O", 0.4694, 0.4157, 0.0918], ["Mg", 0.1735, 0.363, 0.1132], ["Mg", 0.7154, 0.7468, 0.5284], ["Mg", 0.3707, 0.4398, 0.24], ["O", 0.1163, 0.7182, 0.2539], ["Mg", 0.6035, 0.3767, 0.9817], ["Mg", 0.769, 0.6053, 0.0064], ["Mg", 0.7599, 0.6035, 0.2647], ["O", 0.5897, 0.4611, 0.8307], ["Mg", 0.5233, 0.1732, 0.3069], ["Mg", 0.5128, 0.9949, 0.6545], ["Mg", 0.6161, 0.8803, 0.8554], ["O", 0.4605, 0.954, 0.8114], ["Sm", 0.2397, 0.5883, 0.5335], ["O", 0.2639, 0.2406, 0.9809], ["O", 0.7545, 0.9645, 0.4549], ["O", 0.6242, 0.8387, 0.6631], ["Mg", 0.844, 0.2549, 0.6453], ["O", 0.5847, 0.9816, 0.2454], ["Mg", 0.4819, 0.767, 0.5825], ["O", 0.8943, 0.886, 0.228], ["O", 0.3859, 0.9065, 0.5717], ["Mg", 0.587, 0.217, 0.5687], ["Mg", 0.4613, 0.3884, 0.7345], ["O", 0.6395, 0.227, 0.1892], ["O", 0.5574, 0.8979, 0.0258], ["O", 0.1246, 0.5401, 0.6908], ["Mg", 0.9872, 0.0298, 0.2557], ["Mg", 0.0755, 0.7715, 0.8718], ["Mg", 0.8907, 0.9826, 0.9393], ["Mg", 0.0833, 0.1144, 0.4999], ["O", 0.106, 0.0928, 0.15], ["Mg", 0.9973, 0.5724, 0.313], ["O", 0.763, 0.0483, 0.0462], ["O", 0.5504, 0.1956, 0.9471], ["O", 0.2259, 0.7946, 0.7939], ["O", 0.2983, 0.9565, 0.9998], ["O", 0.4246, 0.7277, 0.179], ["Mg", 0.5957, 0.9457, 0.4099], ["O", 0.8395, 0.4469, 0.3179], ["O", 0.0697, 0.5325, 0.4627], ["Mg", 0.4548, 0.4397, 0.4619], ["Mg", 0.24, 0.8715, 0.6479], ["O", 0.0446, 0.4253, 0.2113], ["Mg", 0.3903, 0.263, 0.0976], ["Mg", 0.5117, 0.6659, 0.3174], ["Mg", 0.9895, 0.7725, 0.1436], ["O", 0.5614, 0.391, 0.5855], ["O", 0.5113, 0.0901, 0.4646], ["Sm", 0.9541, 0.6373, 0.5875], ["O", 0.0711, 0.3796, 0.9605], ["Mg", 0.7965, 0.18, 0.1581], ["O", 0.7129, 0.4605, 0.0924], ["O", 0.6181, 0.534, 0.3472], ["O", 0.2536, 0.5185, 0.1235], ["O", 0.1385, 0.7739, 0.5353], ["O", 0.4204, 0.6754, 0.9233], ["O", 0.8954, 0.2763, 0.0685], ["Mg", 0.9562, 0.3193, 0.3309], ["O", 0.5696, 0.7754, 0.4334], ["O", 0.1334, 0.2682, 0.7066], ["O", 0.0271, 0.964, 0.4137], ["Mg", 0.6874, 0.148, 0.8394], ["Mg", 0.0634, 0.3952, 0.5945], ["Sm", 0.7327, 0.4518, 0.4889], ["O", 0.648, 0.0991, 0.6807], ["Mg", 0.0525, 0.1184, 0.7395], ["O", 0.1316, 0.6236, 0.932], ["O", 0.6676, 0.7086, 0.8895], ["O", 0.7897, 0.2797, 0.8057], ["O", 0.2665, 0.2958, 0.2336], ["Mg", 0.7891, 0.7549, 0.7617], ["Mg", 0.8789, 0.8561, 0.3991], ["Mg", 0.5352, 0.6225, 0.799], ["O", 0.9546, 0.7056, 0.7715], ["Mg", 0.3576, 0.8377, 0.8903], ["Mg", 0.0175, 0.9088, 0.5841], ["Mg", 0.2491, 0.1199, 0.2498], ["Mg", 0.8228, 0.119, 0.447], ["O", 0.7451, 0.2589, 0.5028], ["O", 0.2484, 0.1546, 0.4468], ["O", 0.1417, 0.0117, 0.6406], ["Mg", 0.7687, 0.9727, 0.6432], ["Mg", 0.2741, 0.6559, 0.2236], ["Sm", 0.3864, 0.1172, 0.8789], ["O", 0.9191, 0.612, 0.1322], ["Mg", 0.3681, 0.5208, 0.9916], ["O", 0.2925, 0.3963, 0.526], ["O", 0.6819, 0.7022, 0.1452], ["Mg", 0.5435, 0.7193, 0.0405], ["Mg", 0.262, 0.6169, 0.7992], ["O", 0.8906, 0.4281, 0.6274], ["Mg", 0.5876, 0.0958, 0.0876], ["Mg", 0.7527, 0.4695, 0.7586], ["O", 0.4068, 0.2143, 0.7136], ["O", 0.0532, 0.2807, 0.4613], ["Mg", 0.0444, 0.2034, 0.0254], ["Mg", 0.2769, 0.2399, 0.6073], ["O", 0.9202, 0.099, 0.6108], ["O", 0.8908, 0.1612, 0.2981], ["Mg", 0.8967, 0.3476, 0.9171], ["Mg", 0.1332, 0.9884, 0.0127], ["Mg", 0.2086, 0.3182, 0.3947], ["O", 0.3313, 0.4557, 0.8359], ["O", 0.859, 0.5096, 0.8899], ["O", 0.4157, 0.1157, 0.1709], ["Sm", 0.7175, 0.8886, 0.1521], ["O", 0.7436, 0.6093, 0.6345], ["O", 0.7809, 0.9356, 0.8189]]}, "structure_after_r2scan": {"lattice_angstrom": [[11.4, -0.115, 0.184], [-0.115, 11.593, 0.084], [0.184, 0.084, 11.248]], "sites_fractional": [["O", 0.2746, 0.9489, 0.3148], ["O", 0.8683, 0.8255, 0.6006], ["O", 0.8486, 0.6816, 0.4062], ["Sm", 0.3996, 0.9237, 0.155], ["Mg", 0.209, 0.3349, 0.8332], ["Mg", 0.0945, 0.5994, 0.1084], ["Mg", 0.3438, 0.0179, 0.4557], ["Mg", 0.6077, 0.3953, 0.2273], ["O", 0.4611, 0.3413, 0.3252], ["O", 0.4111, 0.6186, 0.6516], ["Mg", 0.025, 0.5333, 0.8525], ["Mg", 0.8804, 0.4469, 0.1294], ["Mg", 0.1446, 0.8468, 0.3682], ["O", 0.0321, 0.0903, 0.9041], ["O", 0.3653, 0.5778, 0.3557], ["O", 0.0043, 0.8672, 0.9974], ["O", 0.4648, 0.4099, 0.0832], ["Mg", 0.1603, 0.3957, 0.0976], ["Mg", 0.7154, 0.7393, 0.54], ["Mg", 0.3653, 0.4416, 0.2296], ["O", 0.1187, 0.7249, 0.238], ["Mg", 0.6045, 0.377, 0.9784], ["Mg", 0.7668, 0.6042, 0.0098], ["Mg", 0.7572, 0.6038, 0.2668], ["O", 0.5958, 0.4649, 0.8281], ["Mg", 0.5107, 0.1839, 0.3198], ["Mg", 0.5157, 0.9776, 0.64], ["Mg", 0.6085, 0.8809, 0.842], ["O", 0.4473, 0.9418, 0.7947], ["Sm", 0.2432, 0.5912, 0.5306], ["O", 0.2596, 0.2215, 0.9643], ["O", 0.7486, 0.9698, 0.4691], ["O", 0.6141, 0.8162, 0.6725], ["Mg", 0.8477, 0.2528, 0.657], ["O", 0.5877, 0.9786, 0.2344], ["Mg", 0.4801, 0.7561, 0.5741], ["O", 0.8831, 0.8947, 0.232], ["O", 0.3858, 0.8913, 0.5578], ["Mg", 0.5759, 0.2141, 0.595], ["Mg", 0.4626, 0.4075, 0.7285], ["O", 0.6448, 0.2286, 0.2105], ["O", 0.5515, 0.896, 0.0094], ["O", 0.1272, 0.5348, 0.6978], ["Mg", 0.9817, 0.0322, 0.2585], ["Mg", 0.0749, 0.7623, 0.8773], ["Mg", 0.895, 0.9905, 0.9344], ["Mg", 0.0808, 0.1206, 0.4975], ["O", 0.1083, 0.0815, 0.1508], ["Mg", 0.9794, 0.5683, 0.3255], ["O", 0.7604, 0.0691, 0.0324], ["O", 0.5509, 0.1986, 0.9563], ["O", 0.2242, 0.7812, 0.7876], ["O", 0.2922, 0.9481, 0.9918], ["O", 0.426, 0.7346, 0.1748], ["Mg", 0.5985, 0.9443, 0.4016], ["O", 0.8406, 0.4474, 0.3166], ["O", 0.0678, 0.5322, 0.4637], ["Mg", 0.4588, 0.4505, 0.4519], ["Mg", 0.2389, 0.8679, 0.6449], ["O", 0.043, 0.4583, 0.2027], ["Mg", 0.3761, 0.2608, 0.0859], ["Mg", 0.5276, 0.6706, 0.3021], ["Mg", 0.9766, 0.785, 0.1494], ["O", 0.5535, 0.389, 0.5775], ["O", 0.5092, 0.0844, 0.4713], ["Sm", 0.9581, 0.6347, 0.6003], ["O", 0.0783, 0.369, 0.9398], ["Mg", 0.8005, 0.1857, 0.1605], ["O", 0.7088, 0.4591, 0.0955], ["O", 0.6129, 0.5283, 0.3515], ["O", 0.2628, 0.5325, 0.1231], ["O", 0.1314, 0.7757, 0.5333], ["O", 0.4274, 0.6733, 0.9109], ["O", 0.9223, 0.2819, 0.0918], ["Mg", 0.9587, 0.3191, 0.3075], ["O", 0.5818, 0.773, 0.4296], ["O", 0.1394, 0.2618, 0.69], ["O", 0.023, 0.9641, 0.414], ["Mg", 0.6942, 0.1364, 0.863], ["Mg", 0.0665, 0.3929, 0.5869], ["Sm", 0.7328, 0.4477, 0.4982], ["O", 0.6375, 0.0841, 0.7042], ["Mg", 0.0612, 0.1165, 0.7368], ["O", 0.134, 0.6221, 0.9451], ["O", 0.6771, 0.7091, 0.9009], ["O", 0.7924, 0.2696, 0.8207], ["O", 0.2452, 0.3008, 0.2116], ["Mg", 0.7992, 0.7606, 0.7741], ["Mg", 0.8685, 0.8611, 0.405], ["Mg", 0.5611, 0.6303, 0.7847], ["O", 0.9513, 0.6904, 0.7911], ["Mg", 0.3525, 0.8289, 0.8847], ["Mg", 0.0183, 0.9088, 0.5824], ["Mg", 0.2446, 0.1206, 0.2507], ["Mg", 0.8136, 0.1248, 0.4525], ["O", 0.739, 0.2529, 0.5263], ["O", 0.2512, 0.1579, 0.4377], ["O", 0.1459, 0.0084, 0.6358], ["Mg", 0.7753, 0.9777, 0.6501], ["Mg", 0.2835, 0.6612, 0.2291], ["Sm", 0.3983, 0.112, 0.8655], ["O", 0.9029, 0.6306, 0.1372], ["Mg", 0.3774, 0.5221, 0.9855], ["O", 0.2865, 0.3996, 0.5149], ["O", 0.6618, 0.699, 0.1589], ["Mg", 0.5401, 0.7203, 0.0336], ["Mg", 0.2649, 0.61, 0.8005], ["O", 0.8939, 0.4221, 0.6399], ["Mg", 0.5862, 0.1115, 0.104], ["Mg", 0.7673, 0.4665, 0.7731], ["O", 0.4136, 0.2261, 0.7016], ["O", 0.051, 0.2827, 0.4458], ["Mg", 0.0765, 0.2026, 0.0244], ["Mg", 0.2873, 0.2468, 0.5931], ["O", 0.9228, 0.0999, 0.6167], ["O", 0.888, 0.1595, 0.3025], ["Mg", 0.9074, 0.329, 0.9256], ["Mg", 0.1308, 0.9851, 0.0093], ["Mg", 0.2102, 0.3188, 0.3841], ["O", 0.3306, 0.4525, 0.8379], ["O", 0.8652, 0.4911, 0.9145], ["O", 0.4138, 0.1245, 0.1783], ["Sm", 0.7153, 0.886, 0.127], ["O", 0.7424, 0.6041, 0.6495], ["O", 0.7829, 0.9303, 0.8242]]}, "run_times": ["r²SCAN and HSE06 on the channel's crystal in our DFT code (8 atoms): 120 s on 16 vCPUs (Intel Xeon).", "melt, quench and vibrations of the glass with PET-MAD, 6 runs (125 atoms): 2,139 to 2,365 s each on 4 vCPUs (AMD EPYC).", "r²SCAN relaxation of the glass in our DFT code, 6 runs (125 atoms): 99 to 243 s each on 16 vCPUs (AMD EPYC).", "levels of the glass in our DFT code, once with HSE06 and twice with dielectric-dependent PBE0, 6 runs (125 atoms): 297 to 491 s each on 16 vCPUs (AMD EPYC, Intel Xeon).", "melt and quench of the insulator on the channel with PET-MAD, 10 runs (237 atoms): 718 to 1,491 s each on 16 vCPUs (AMD EPYC, Intel Xeon).", "r²SCAN relaxation of the stack in our DFT code, 10 runs (237 atoms): 140 to 295 s each on 16 vCPUs (AMD EPYC)."]}